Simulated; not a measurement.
{"formula": "NiIn", "space_group": "Pm-3m", "property": "electron–phonon coupling and superconductivity", "method": {"name": "Harmonic phonons and their coupling to the electrons by linear response in r²SCAN, without spin–orbit coupling, and then the isotropic Eliashberg equations, with an assumed μ* of 0.13, the conventional value (arXiv:cond-mat/9604124), which we take at the phonons' root mean square energy", "program": "dft", "known_error": "In our tests on 39 superconductors it gave 0.3 to 5.5 times the measured transition temperature, and typically 1.3 times, on 20 its λ was typically 1.5 times the value inferred from experiment, and a few metals that hardly superconduct, or don't, got transitions of up to 12 K."}, "notes": ["The mesh of phonons stands for a supercell 13 Å wide. The electrons' smearing of 0.4 eV, with which the phonons were calculated, can hide a weak charge-density wave. For the sums over the Fermi surface, the phonons and their coupling were interpolated onto a much denser mesh.", "The anisotropic transition temperature is from equations that let the gap vary over the Fermi surface, and follow the density of states away from the Fermi level.", "With an eighth of the points on the mesh for the Fermi surface, λ comes out within 1%. The full mesh's density of states is within 3% of the converged one. The phonons' own mesh wasn't refined. At q = (0.5, 0, 0) and q = (0.5, 0.5, 0) in the reciprocal axes of the cell that is given, where a distortion would double the primitive cell, the phonons are merely interpolated, so an instability there could be missed.", "A transition temperature of zero means that none was found down to 0.1 K.", "The remaining notes are on the crystal's structure and ground state.", "A real form can lie above another if it is made at high pressure or temperature. DFT can also misrank two forms, as r²SCAN puts rutile above anatase, and hcp Co above bcc."], "caution": "The crystal's structure or ground state is in some doubt; see the notes after the results.", "structure": {"cell": {"a": 3.114}, "sites": [["Ni", "1a", 0, 0, 0], ["In", "1b", 0.5, 0.5, 0.5]], "relaxed_in": "r²SCAN", "starting_structure": "a calculated one from the Materials Project"}, "values": {"electron_phonon_coupling_lambda": 0.36, "lambda_by_the_element_that_moves": {"Ni": 0.21, "In": 0.15}, "three_lowest_branches_share_of_lambda_percent": 81, "most_strongly_coupled_share_of_the_zone_that_gives_half_of_lambda_percent": 33, "superconducting_temperature_K": 0.0, "superconducting_temperature_at_other_mu_star_K": {"0.10": 0.27, "0.16": 0}, "superconducting_temperature_anisotropic_K": 0.43, "sommerfeld_coefficient_with_phonon_enhancement_mJ_per_K2_per_mol_of_formula_units": 2.7, "states_of_both_spins_at_fermi_level_per_eV_per_atom": 0.43, "plasma_energy_eV": 7.0, "root_mean_square_fermi_speed_1e6_m_per_s": 0.81, "coupling_weighted_logarithmic_mean_phonon_energy_meV": 11, "coupling_weighted_root_mean_square_phonon_energy_meV": 13, "lambda_times_mean_square_phonon_energy_meV2": 61, "phonon_energy_below_which_half_of_lambda_lies_meV": 10, "highest_phonon_energy_meV": 25}, "ground_state": {"method": "r²SCAN", "program": "dft", "energy_above_hull_meV_per_atom": 106, "magnetic_order": "none"}, "notes_on_the_results": {"notes": ["The remaining notes are on the crystal's structure and ground state.", "The crystal lies 106 meV per atom above another structure of this formula, one from the Materials Project in space group P6/mmm."]}, "run_times": {"this_property": ["r²SCAN single point (2 atoms, 250 k-points): 5 s on 4 vCPUs (Intel Xeon).", "r²SCAN relaxation, 2 runs (2 atoms, 2 steps): 4 s (6,750 k-points) and 9 s (3,456 k-points) on 4 vCPUs.", "r²SCAN DFPT electron–phonon coupling with its ground state, Boltzmann resistivity and Eliashberg equations (2 atoms, 1,458 k-points, 54-point q-mesh, 21,296-point fine k- and q-mesh): 6.6 min on 16 vCPUs (AMD EPYC).", "Together these used 1.8 vCPU-hours."]}}